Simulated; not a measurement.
{"formula": "Th5Bi3", "space_group": "P6_3/mcm", "property": "magnetic moments under pressure", "method": {"name": "r²SCAN+rVV10, from cells of slightly less and more volume with the shape and atoms relaxed, at 0 K", "program": "dft", "known_error": "In our tests of r²SCAN on three strongly magnetic metals, the net moment's fall with pressure was within 12% of the measured one in two of them, but three times too small in YFe₂, and in 29 crystals whose d ln m/d ln V was 1 or more, another meta-GGA found no magnetic order in half, and typically differed by a factor of two in the rest."}, "notes": ["The values leave out spin–orbit coupling."], "caution": "Some of these results are doubtful; see the notes after them.", "structure": {"cell": {"a": 9.525, "c": 6.468}, "sites": [["Th", "4d", "1/3", "2/3", 0], ["Th", "6g", 0.2555, 0, 0.25], ["Bi", "6g", 0.6138, 0, 0.25]], "relaxed_in": "r²SCAN+rVV10", "starting_structure": "a calculated one from the Materials Project"}, "values": {"log_moment_slope_with_log_volume": null, "hydrostatic_bulk_modulus_GPa": 73.4}, "ground_state": {"method": "r²SCAN+rVV10", "program": "dft", "energy_above_hull_meV_per_atom": 78, "magnetic_order": "ferromagnetic", "kind_of_order_is_decided_in_this_method": false}, "notes_on_the_results": {"notes": ["With 2% less and more volume (steps of 0.02 in ln V), and the shape and atoms relaxed, in the same magnetic order, the pressure changes by +1.54 and −1.40 GPa, which is a bulk modulus of 73.4 GPa. Each 1% of volume changes a by 0.31% and c by 0.37%.", "The integral of the spin density's size, which is 0.17 μB per atom, changes by +2.17% when squeezed and by −10.85% when stretched. Those make no single slope, as where the spin state changes. The squeezed side alone gives a d ln m/d ln V of −1.09 and the stretched side −5.43, and neither counts as a result.", "Its elastic constants didn't settle whether the structure is mechanically stable, and these results are for it with its symmetry kept.", "The remaining notes are on the crystal's structure and ground state.", "The magnetic order is undecided, since the lowest states are too close to rank with confidence. DFT often gives a metal weak moments that the real one lacks, so this one's may not be real.", "Spin–orbit coupling takes the ground state's largest spin moment from 0.12 to 0.07 μB."]}, "run_times": {"this_property": ["r²SCAN+rVV10 relaxation in a fixed cell, 5 runs (16 atoms, 216 k-points, spin-polarised): from 89 s (2 steps) to 3.0 min (4 steps) on 16 vCPUs (AMD EPYC), summing to 11 min."]}}